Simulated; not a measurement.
{"formula": "GeO2", "space_group": "P4_2/mnm", "property": "relaxed structure and ground state", "method": {"name": "BLYP", "program": "dft", "in_general": "The crystal is relaxed with density functional theory in a plane-wave PAW code, using BLYP, a GGA functional, with spin. DFT starts from a learned potential's guess (PET-MAD or PET-OMat) where that lies near the starting structure, and from the starting structure too where the guess goes far. A few collinear magnetic orders are tried wherever a moment survives, and the relaxation keeps the starting symmetry unless such an order lowers it. All this is at 0 K, for perfectly ordered crystals, without zero-point energy, spin–orbit coupling, a Hubbard U or long-range dispersion forces."}, "values": {"volume_Å3_per_atom": 10.04, "density_g_per_cm3": 5.77, "formation_energy_eV_per_atom": -1.498, "band_gap_eV": 0.92, "least_direct_gap_eV": 0.92, "magnetic_order": "none"}, "structure": {"cell": {"a": 4.537, "c": 2.925}, "sites": [["Ge", "2a", 0, 0, 0], ["O", "4f", 0.308, 0.308, 0]], "relaxed_in": "BLYP", "starting_structure": "a measured one from the Crystallography Open Database", "before_relaxation": {"space_group": "P4_2/mnm", "cell": {"a": 4.397, "c": 2.863}, "sites": [["Ge", "2a", 0, 0, 0], ["O", "4f", 0.3063, 0.3063, 0]]}}, "measured": ["Measured at an unlisted temperature: a = 4.397 Å and c = 2.863 Å (Haines et al., Physics and Chemistry of Minerals, 2000; COD 9006849). The relaxed volume is 8.8% larger. In the measured cell, the relaxed fractional coordinates put every atom within 0.02 Å of its measured place."], "notes_on_the_results": {"notes": ["Relaxed GeO₂: space group P4_2/mnm, 6 atoms in the primitive cell, 10.04 Å³ per atom, 5.77 g/cm³", "Neighbours: Ge has 6 O (4 at 1.91 and 2 at 1.98 Å) [GeO₆ octahedron, angles 80 to 100°]. O has 3 Ge (2 at 1.91 and 1 at 1.98 Å). The shortest Ge–Ge distance is 2.92 Å.", "Formation energy: −1.498 eV per atom, from Ge (space group Fd-3m) and O₂ molecules.", "Magnetism: no moments survive from a start with parallel spins.", "Band gap (BLYP): 0.92 eV, direct, at Γ."]}, "run_times": {"this_calculation": ["BLYP single point, 2 runs (6 atoms): 3 s (576 k-points) and 5 s (160 k-points, spin-polarised) on 4 vCPUs (Intel Xeon).", "BLYP relaxation, 2 runs (6 atoms): 4 s (300 k-points, 2 steps) and 11 s (160 k-points, 10 steps) on 4 vCPUs (Intel Xeon).", "BLYP single point with band energies, 2 runs (6 atoms, 350 k-points): 1 s (bands at 3 k-points) and 5 s (bands at 194 k-points) on 4 vCPUs.", "Together these used 1.9 vCPU-minutes."]}}